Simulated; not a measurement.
{"formula": "MnCo3H4", "space_group": "Pm-3m", "property": "orbital make-up of the electronic states", "method": {"name": "r²SCAN, with Löwdin's projections of the states", "program": "our DFT code", "known_error": "In our tests on 61 crystals, our DFT code and VASP agreed within 0.05 eV on a centre and 1 point on a share nine times in ten, but another choice of orbitals often changes a share by 10 to 60% of itself, and typically moves a centre by 0.1 eV, or by 0.3 for an early metal's d and 0.7 for a metal's p."}, "notes": ["Our DFT code projects the states on free atoms' orbitals, made orthogonal by Löwdin's method, and our own script averages over energy, so counts and shares are approximate.", "A shell's centre is the mean energy of the middle 80% of its filled states, over all its element's atoms, and its marks are the means around their 10% and 90% points. Its count includes its share of the bonds, so a formally empty shell has one too.", "Energies are from the Fermi level, and states are counted down to −12 eV. A shell may have gaps between its marks, so its centre is a mean and needn't be a level. Weight in a distant band can pull a mark far out, and the centre too.", "Densities of states are of both spins, and are converged to about 5%, except beside narrow peaks and in dips. Those at the Fermi level are averaged over about 0.1 eV, so beside a steep edge they take in its tail.", "The rest of the states lies in shells that aren't named, such as most elements' outer s, or in no orbital, as between the atoms. Most metals' empty p shells aren't projected on, so their neighbours' counts and shares take in part of that weight.", "The remaining notes are on the crystal's structure and ground state.", "r²SCAN can give a metal moments that are too large, or that the real one lacks, and can choose the wrong order.", "r²SCAN puts the magnetic metals Cr, Fe and Co too low in energy beside many of their compounds, so this crystal's energy above the hull may be too high."], "values": {"filled_shells": {"Mn 3d": {"electrons_per_atom": 5.8, "centre_eV": -2.84, "lower_mark_eV": -6.0, "upper_mark_eV": -1.0}, "Co 3d": {"electrons_per_atom": 7.9, "centre_eV": -2.18, "lower_mark_eV": -4.8, "upper_mark_eV": -0.6}, "H 1s": {"electrons_per_atom": 1.2, "centre_eV": -8.12, "lower_mark_eV": -10.1, "upper_mark_eV": -5.6}}, "states_at_the_fermi_level_per_eV_per_atom": 0.24, "mean_states_per_eV_per_atom_in_ranges_from_the_fermi_level": {"−1.5 to 0 eV": 0.85, "−0.3 to 0 eV": 0.36, "0 to 0.3 eV": 0.21, "0 to 1.5 eV": 0.36}, "shares_at_the_fermi_level_percent": {"Co 3d": 70, "Mn 3d": 12, "H 1s": 9, "the rest": 9}, "states_at_the_fermi_level_per_eV_per_atom_of_its_element": {"Mn 3d": 0.24, "Co 3d": 0.45, "H 1s": 0.042}}, "structure": {"cell": {"a": 3.731}, "sites": [["Mn", "1a", 0, 0, 0], ["Co", "3c", 0, 0.5, 0.5], ["H", "1b", 0.5, 0.5, 0.5], ["H", "3d", 0.5, 0, 0]], "relaxed_in": "r²SCAN", "starting_structure": "a calculated one from the Alexandria database"}, "ground_state": {"method": "r²SCAN", "program": "our DFT code", "energy_above_hull_meV_per_atom": 50, "magnetic_order": "ferromagnetic"}, "notes_on_the_results": {"notes": ["Within 1.5 eV of the Fermi level the density of states, per eV and atom and averaged over about 0.1 eV, is highest (1.39) at the lower end of that range. Within 1.5 eV of the Fermi level it is lowest (0.19) at +0.45 eV."]}, "run_times": {"this_property": ["Our DFT code, r²SCAN single point with density of states (8 atoms, 10×10×10 k-mesh, 18×18×18 k-mesh for the density of states, spin-polarised): 45 s on 4 vCPUs (Intel Xeon)."]}}